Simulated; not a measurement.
{"formula": "MgZn4Ga", "space_group": "F-43m", "property": "optical response and colour of a metal", "method": {"name": "r²SCAN", "program": "dft", "known_error": "In our tests on 21 metals, its reflectance near 633 nm missed the measured one by 4 percentage points in the median, but by 19 to 28 in copper, TiN and AuAl₂, and in an earlier test by 38 in VN."}, "notes": ["The spectrum is that of independent particles, without local fields or spin–orbit coupling. The free electrons' damping isn't calculated, but taken as 0.1 eV. The transitions between bands are smeared by 0.1 eV, and their lifetimes, which would smooth peaks and dips, are left out.", "A reflectance is a flat surface's at normal incidence, and the colour is that of its mirror reflection in daylight. They and ε are means over polarisations. The film is free-standing and has that mean ε, and the sunlight is AM1.5G. The sphere is far smaller than the wavelength, and a value for a range is a mean over photon energy.", "The lowest plasmon is taken as the first energy at which ε₁ rises through zero with an ε₂ under 2, or under 5 if that zero is sharp. The strongest peak of energy loss can lie far higher. Over 8 eV ε₁ often grazes zero, so the plasmon can be many eV wide, and another zero could have counted. Its energy hasn't been tested against measurement."], "values": {"unscreened_plasma_energy_of_free_electrons_eV": 8.09, "lowest_plasmon_eV": 12.41, "interband_onset_eV": null, "reflectance_percent": {"450 nm": 85, "550 nm": 86, "633 nm": 88, "650 nm": 88}, "permittivity_at_633_nm": {"ε1": -43, "ε2": 21}, "interband_ε2": {"0.5 eV": 133, "0.75 eV": 160, "1 eV": 96, "1.25 eV": 67, "1.5 eV": 45, "2 eV": 19, "3 eV": 7.6, "5 eV": 1.5}, "plasmonic_quality_−ε1/ε2_at_633_nm": 2.0, "colour_CIELAB": {"L*": 94, "a*": 1, "b*": 1, "C*": 1}, "sunlight_absorbed_by_an_opaque_piece_percent": 13, "daylight_through_a_10_nm_film_percent": 12, "absorption_of_a_small_sphere_in_water_um2_per_um3": {"400 to 700 nm": 4.6, "700 to 1350 nm": 1.1}, "mean_interband_ε2_from_800_to_2500_nm": 102}, "structure": {"cell": {"a": 7.282}, "sites": [["Mg", "4a", 0, 0, 0], ["Zn", "16e", 0.6254, 0.6254, 0.6254], ["Ga", "4c", 0.25, 0.25, 0.25]], "relaxed_in": "r²SCAN", "starting_structure": "a calculated one from the Alexandria database"}, "ground_state": {"method": "r²SCAN", "program": "dft", "energy_above_hull_meV_per_atom": 87, "magnetic_order": "none"}, "notes_on_the_results": {"notes": ["With the transitions between bands, the lowest plasmon lies at 12.41 eV, where the mean ε₁ rises through zero and ε₂, with the free electrons' part, is 0.51.", "Up to 8 eV, the mean ε₂ of the transitions between bands has a local peak of 165 at 0.7 eV. It is already over 1 at 0.3 eV, the lowest energy that is looked at, so no onset is given. A clear window, in which it stays under 1 just above the plasmon, is looked for only where the plasmon lies under 5 eV.", "The absorption of a small sphere of it in water has no strong, clear peak between 0.5 and 5 eV, but rises to 66 μm² per μm³ by 5 eV. The sphere's plasmon needs ε₁ near −3.5 and a small ε₂."]}, "run_times": {"this_property": ["r²SCAN single point with independent-particle optics (6 atoms, 9×9×9 k-mesh, 68 bands, k·p interpolation between the k-points): 35 s on 4 vCPUs (AMD EPYC)."]}}